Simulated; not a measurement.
{"formula": "Sc6GaSi2", "space_group": "Immm", "property": "altermagnetism and spin splitting", "method": {"name": "r²SCAN", "program": "dft", "known_error": "Its classing of a given order agreed with a second analysis for all 137 antiferromagnets in our tests, so it is as sure as the calculated order and structure."}, "caution": "The crystal's structure or ground state is in some doubt; see the notes after the results.", "structure": {"cell": {"a": 8.711, "b": 8.849, "c": 9.576}, "sites": [["Sc", "8l", 0, 0.2944, 0.3244], ["Sc", "8m", 0.1959, 0, 0.2478], ["Sc", "8n", 0.1809, 0.2736, 0], ["Ga", "2a", 0, 0, 0], ["Ga", "2c", 0.5, 0.5, 0], ["Si", "4e", 0.3522, 0, 0], ["Si", "4j", 0.5, 0, 0.3773]], "relaxed_in": "r²SCAN", "starting_structure": "a calculated one from the Alexandria database"}, "values": {"is_altermagnet": false, "largest_spin_moment_within_a_sphere_μB": 0.16}, "ground_state": {"method": "r²SCAN", "program": "dft", "energy_above_hull_meV_per_atom": 36, "magnetic_order": "antiferromagnetic", "kind_of_order_is_decided_in_this_method": false}, "notes_on_the_results": {"notes": ["In the calculated order, spins are parallel out to 3.20 Å, and opposed in half of the Sc1–Sc2 pairs at 3.29 Å and in none of the Sc1–Sc3 pairs at 3.30 Å. An element's sites are numbered as they come in the structure. The real crystal's pattern can be another.", "It isn't an altermagnet, since a translation takes one spin's atoms to the other's, which makes the two spins' bands the same at every k-point. None of the orders that were searched is one.", "The remaining notes are on the crystal's structure and ground state.", "The magnetic order is undecided, since the lowest states are too close to rank with confidence. Only some starts reach its moments, and DFT often gives such a metal moments that the real one lacks, so this one's may not be real."]}}